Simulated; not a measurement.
{"formula": "C12H14Cu3I3N4S", "space_group": "P-1", "property": "orbital make-up of the electronic states", "method": {"name": "r²SCAN+rVV10, with Löwdin's projections of the states", "program": "our DFT code", "known_error": "In our tests on 61 crystals, our DFT code and VASP agreed within 0.05 eV on a centre and 1 point on a share nine times in ten, but another choice of orbitals often changes a share by 10 to 60% of itself, and typically moves a centre by 0.1 eV, or by 0.3 for an early metal's d and 0.7 for a metal's p."}, "notes": ["Our DFT code projects the states on free atoms' orbitals, made orthogonal by Löwdin's method, and our own script averages over energy, so counts and shares are approximate.", "A shell's centre is the mean energy of the middle 80% of its filled states, over all its element's atoms, and its marks are the means around their 10% and 90% points. Its count includes its share of the bonds, so a formally empty shell has one too.", "What a shell has below the lowest energy that is counted, as in the 2s bands of N, O and F, is left out, so its count can be short.", "Energies are from the valence-band top, and states are counted down to −12 eV. A shell may have gaps between its marks, so its centre is a mean and needn't be a level. Weight in a distant band can pull a mark far out, and the centre too.", "The shares of the highest filled and the lowest empty state are means over any states that are degenerate with them. Those within 0.3 eV can differ, since a flatter band nearby can outweigh that state.", "The rest of the states lies in shells that aren't named, such as most elements' outer s, or in no orbital, as between the atoms. Most metals' empty p shells aren't projected on, so their neighbours' counts and shares take in part of that weight.", "These states are calculated without spin–orbit coupling, which would split I 5p.", "The remaining notes are on the crystal's structure and ground state.", "r²SCAN binds monovalent Cu in halides too weakly against divalent Cu and the metal, by 0.3 to 0.5 eV for each Cu atom in our tests against measurement. So it makes the real CuCl, CuBr and CuI unstable, and halides with less Cu too stable.", "r²SCAN+rVV10 puts Cu's and Ag's filled d levels too high, so such a compound's gap is typically 0.6 to 1.1 eV too narrow, and can close."], "values": {"filled_shells": {"Cu 3d": {"electrons_per_atom": 9.8, "centre_eV": -1.38, "lower_mark_eV": -3.2, "upper_mark_eV": -0.4}, "C 2p": {"electrons_per_atom": 2.6, "centre_eV": -6.45, "lower_mark_eV": -9.7, "upper_mark_eV": -2.9}, "N 2p": {"electrons_per_atom": 3.3, "centre_eV": -5.82, "lower_mark_eV": -10.0, "upper_mark_eV": -2.5}, "H 1s": {"electrons_per_atom": 0.6, "centre_eV": -6.66, "lower_mark_eV": -9.9, "upper_mark_eV": -4.4}, "S 3p": {"electrons_per_atom": 3.9, "centre_eV": -4.18, "lower_mark_eV": -7.5, "upper_mark_eV": -1.3}, "I 5p": {"electrons_per_atom": 5.5, "centre_eV": -2.63, "lower_mark_eV": -4.3, "upper_mark_eV": -0.5}}, "shares_within_0.3_eV_of_the_valence_band_top_percent": {"Cu 3d": 61, "I 5p": 25, "S 3p": 5, "N 2p": 4, "C 2p": 1, "H 1s": 1, "the rest": 4}, "shares_within_0.3_eV_of_the_conduction_band_bottom_percent": {"N 2p": 49, "C 2p": 33, "Cu 3d": 8, "I 5p": 2, "H 1s": 2, "S 3p": 1, "the rest": 5}, "shares_of_the_highest_filled_state_percent": {"Cu 3d": 55, "I 5p": 26, "S 3p": 10, "N 2p": 4, "C 2p": 1, "H 1s": 1, "the rest": 3}, "shares_of_the_lowest_empty_state_percent": {"N 2p": 48, "C 2p": 33, "Cu 3d": 8, "I 5p": 3, "H 1s": 2, "S 3p": 1, "the rest": 6}}, "structure": {"cell": {"a": 8.297, "b": 9.192, "c": 13.57, "alpha": 87.38, "beta": 85.93, "gamma": 66.15}, "sites": [["Cu", "2i", 0.0124, 0.3867, 0.2347], ["Cu", "2i", 0.135, 0.4016, 0.0458], ["Cu", "2i", 0.3176, 0.1577, 0.2714], ["C", "2i", 0.1726, 0.2987, 0.6705], ["C", "2i", 0.2233, 0.9247, 0.1308], ["C", "2i", 0.2502, 0.1349, 0.9075], ["C", "2i", 0.2932, 0.0323, 0.5903], ["C", "2i", 0.3066, 0.921, 0.7849], ["C", "2i", 0.3083, 0.1811, 0.6168], ["C", "2i", 0.3388, 0.4455, 0.6684], ["C", "2i", 0.3615, 0.6521, 0.4234], ["C", "2i", 0.3658, 0.0254, 0.841], ["C", "2i", 0.4096, 0.9058, 0.1171], ["C", "2i", 0.4721, 0.2032, 0.9488], ["C", "2i", 0.4734, 0.3299, 0.6125], ["N", "2i", 0.1882, 0.4304, 0.6967], ["N", "2i", 0.3031, 0.2233, 0.9621], ["N", "2i", 0.4571, 0.1976, 0.5878], ["N", "2i", 0.4636, 0.9964, 0.1706], ["H", "2i", 0.049, 0.2885, 0.6923], ["H", "2i", 0.1126, 0.1527, 0.9176], ["H", "2i", 0.1338, 0.0496, 0.121], ["H", "2i", 0.157, 0.0432, 0.5977], ["H", "2i", 0.1642, 0.9738, 0.7766], ["H", "2i", 0.1958, 0.8512, 0.0793], ["H", "2i", 0.1968, 0.8903, 0.2065], ["H", "2i", 0.2478, 0.7436, 0.3892], ["H", "2i", 0.3363, 0.8092, 0.8266], ["H", "2i", 0.3466, 0.9969, 0.5152], ["H", "2i", 0.3389, 0.6715, 0.503], ["H", "2i", 0.3659, 0.5354, 0.4073], ["H", "2i", 0.3502, 0.5533, 0.6895], ["H", "2i", 0.4862, 0.7226, 0.0084], ["S", "2i", 0.4217, 0.8593, 0.6655], ["I", "2i", 0.0463, 0.1604, 0.3678], ["I", "2i", 0.1542, 0.6374, 0.9219], ["I", "2i", 0.2813, 0.4596, 0.1946]], "relaxed_in": "r²SCAN+rVV10", "starting_structure": "a measured one from the Crystallography Open Database"}, "ground_state": {"method": "r²SCAN+rVV10", "program": "our DFT code", "energy_above_hull_meV_per_atom": 220, "magnetic_order": "none"}, "run_times": {"this_property": ["Our DFT code, r²SCAN+rVV10 single point with density of states (74 atoms, 48 k-points, 224-point k-mesh for the density of states): 5.8 min on 16 vCPUs (AMD EPYC)."]}}